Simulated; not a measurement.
{"formula": "PaI5Br", "space_group": "Imm2", "property": "relaxed structure and formation energy", "method": {"name": "r²SCAN+rVV10", "program": "dft", "known_error": "On compounds of Pa to Cm in our tests, with or without rVV10, it missed over 50 measured formation enthalpies by 0.07 to 0.08 eV per atom and 147 volumes by 2.2% on average. Its competing phases and elements may have used any of our builds. Put on one zero, their energies agreed within 0.13 meV per atom in nine of ten, but about one magnetic run in fifty ended in another state."}, "notes": ["The values with spin–orbit coupling rest on a further run, with no atom moved and the spins started along c. All the others leave it out. With Pa to Cm we haven't tested the coupling's effect on the formation energy against measurement, and it can differ much between functionals and between programs.", "The hull is built from a list of measured and predicted phases of these elements, in the same method. Most of those were relaxed by a learned potential and then loosely by DFT, which in a few left the potential's cell as it was.", "In our tests the cohesive energies of Th to Cm missed by up to 1 eV per atom.", "The states at the Fermi level are averaged over about 0.1 eV.", "A label such as I1 counts that element's sites, in the structure's order.", "Our list of phases has no other structure of this formula, so none was compared.", "Few compounds of Pa have been made, so a missing competing phase is likelier than usual.", "Protactinium has no stable isotope, so this crystal is radioactive.", "Without a U, r²SCAN+rVV10 can turn an insulating oxide or halide with moments into a metal.", "r²SCAN+rVV10 can give a metal moments that are too large, or that the real one lacks, and can choose the wrong order."], "caution": "Some of these results are doubtful; see the notes after them.", "values": {"formation_energy_eV_per_atom": -0.872, "energy_above_hull_meV_per_atom": 104, "cohesive_energy_eV_per_atom": 3.1, "band_gap_eV": 0.0, "states_at_fermi_level_per_eV_per_atom": 0.11, "unenhanced_sommerfeld_coefficient_mJ_per_K2_per_mol_of_atoms": 0.27, "density_g_per_cm3": 4.72, "volume_Å3_per_atom": 47.53, "magnetic_order": "ferromagnetic", "kind_of_order_is_decided_in_this_method": false, "net_moment_μB_per_formula_unit": 0.16, "formation_energy_with_spin_orbit_eV_per_atom": -0.881, "band_gap_with_spin_orbit_eV": 0.0, "states_at_fermi_level_with_spin_orbit_per_eV_per_atom": 0.13, "dimensions_of_bonding": 1, "is_polar": true, "nearest_neighbours_Å": {"Pa–I": 2.88, "I–I": 2.96, "Pa–Br": 3.03}, "neighbours": {"Pa": "5 I (2 at 2.88, 1 at 2.91 and 2 at 3.11 Å) and 2 Br at 3.03 Å [PaI₅Br₂ pentagonal bipyramid]", "I1": "1 Pa at 2.91 Å", "I2": "2 I at 2.96 and 2.97 Å and 1 Pa at 3.11 Å", "I3": "1 Pa at 2.88 Å", "Br": "2 Pa at 3.03 Å (157° apart)"}, "lowest_mixture_of_other_formulas": [{"formula": "PaI5", "space_group": "P-1", "share_of_atoms": 0.686, "formation_energy_eV_per_atom": -1.032, "structure_is_by_analogy": true}, {"formula": "PaBr5", "space_group": "P2_1/c", "share_of_atoms": 0.171, "formation_energy_eV_per_atom": -1.562, "structure_is_from": "the Materials Project"}, {"formula": "I2", "share_of_atoms": 0.143}], "energy_above_that_mixture_meV_per_atom": 104}, "structure": {"cell": {"a": 5.934, "b": 11.735, "c": 9.556}, "sites": [["Pa", "2a", 0, 0, 0], ["I", "2a", 0, 0, 0.3042], ["I", "4c", 0.2505, 0, 0.7142], ["I", "4d", 0, 0.2452, 0.9792], ["Br", "2b", 0, 0.5, 0.5619]], "relaxed_in": "r²SCAN+rVV10", "before_relaxation": {"source": "a calculated one from the Alexandria database", "space_group": "Imm2", "cell": {"a": 5.998, "b": 12.678, "c": 10.379}, "sites": [["Pa", "2a", 0, 0, 0], ["I", "2a", 0, 0, 0.2802], ["I", "4c", 0.2504, 0, 0.735], ["I", "4d", 0, 0.2283, 0.9924], ["Br", "2b", 0, 0.5, 0.5552]]}}, "notes_on_the_results": {"notes": ["DFT reaches this structure both by itself and after a learned potential has taken the relaxation's first steps. No distortion of lower symmetry was looked for, except any that an order of spins or orbitals brings, so the crystal may be unstable against one.", "Through its 5 I and 2 Br, Pa shares corners with 2 Pa.", "The strongest bonds, judged by their lengths, form chains, and the shortest contact between those is I–I at 4.02 Å.", "The formation energy is relative to tetragonal Pa, solid I₂ and solid Br₂.", "The magnetic order is undecided, since no order with opposed spins was tried.", "Its electrons could fill whole bands, but these overlap the next by at least 1.73 eV.", "The moments vanish in a run with spin–orbit coupling, so the magnetic order that is given may exist only without it."]}, "run_times": {"relaxation_and_ground_state": ["The learned potential PET-MAD, first guess at the structure, which DFT may not use (7 atoms): 12 s on 4 vCPUs (AMD EPYC).", "r²SCAN+rVV10 single point, 6 runs (7 atoms): from 7 s (96 k-points, light settings) to 13 s (96 k-points, spin-polarised, light settings) on 4 vCPUs (AMD EPYC), summing to 65 s.", "r²SCAN+rVV10 relaxation, 3 runs (7 atoms, spin-polarised): from 28 s to 62 s (both of those: 135 k-points, 8 steps) on 16 vCPUs, summing to 2.1 min.", "r²SCAN+rVV10 relaxation, 2 runs (7 atoms, 45 k-points): 7 s (2 steps) and 19 s (7 steps) on 4 vCPUs (AMD EPYC).", "r²SCAN+rVV10 single point with band energies (7 atoms, 288 k-points, bands at 139 k-points, spin-polarised): 45 s on 16 vCPUs (Intel Xeon).", "r²SCAN+rVV10 single point with density of states (7 atoms, 75 k-points, 600-point k-mesh for the density of states, spin-polarised): 18 s on 16 vCPUs (AMD EPYC).", "r²SCAN+rVV10+SOC single point with density of states, 2 runs (7 atoms, 75 k-points, 600-point k-mesh for the density of states): 34 to 61 s each on 16 vCPUs.", "r²SCAN+rVV10+SOC single point with density of states (7 atoms, 75 k-points, 600-point k-mesh for the density of states): 21 min on 16 vCPUs (Intel Xeon).", "Together these used 7.0 vCPU-hours."]}}